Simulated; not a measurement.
{"formula": "SnF2", "space_group": "C2/c", "property": "band gap", "method": {"name": "HSE06, without phonons or spin–orbit coupling, but for the values that name the coupling", "program": "dft", "known_error": "In our tests on 31 oxides and halides of Zn, Cd, Ga, In, Ge, Sn or Sb, HSE06's gap was nearly always narrower than the measured one, by 0.55 eV on average."}, "notes": ["The change that spin–orbit coupling makes to the gap is from HSE06 made self-consistent with it.", "Coordinates of k are in the reciprocal axes of the conventional cell."], "structure": {"cell": {"a": 13.313, "b": 4.889, "c": 13.771, "beta": 109.55}, "sites": [["Sn", "8f", 0.1178, 0.0292, 0.1859], ["Sn", "8f", 0.1273, 0.489, 0.9415], ["F", "8f", 0.0278, 0.3172, 0.5814], ["F", "8f", 0.1144, 0.2147, 0.8196], ["F", "8f", 0.1784, 0.1588, 0.0424], ["F", "8f", 0.2376, 0.2447, 0.6932]], "relaxed_in": "r²SCAN", "starting_structure": "a measured one from the Crystallography Open Database"}, "values": {"band_gap_eV": 3.94, "gap_type": "direct", "valence_top_at": "zone-boundary point k = (1, 0, 0)", "conduction_bottom_at": "zone-boundary point k = (1, 0, 0)", "least_direct_gap_eV": 3.94, "band_gap_with_spin_orbit_eV": 3.92, "least_direct_gap_with_spin_orbit_eV": 3.92}, "ground_state": {"method": "r²SCAN", "program": "dft", "energy_above_hull_meV_per_atom": 0, "band_gap_eV": 3.4, "band_gap_with_spin_orbit_eV": 3.38, "magnetic_order": "none"}, "run_times": {"this_property": ["HSE06 single point with band energies, 2 runs (24 atoms): 26 s (15 k-points, bands at 1 k-point) and 27 s (16 k-points, bands at 3 k-points) on 16 vCPUs (AMD EPYC).", "HSE06+SOC single point with band energies (24 atoms, 15 k-points, bands at 1 k-point): 2.0 min on 32 vCPUs (AMD EPYC).", "Together these used 79 vCPU-minutes."]}}